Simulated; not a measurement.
{"formula": "C20H12N2O8", "space_group": "P-1", "property": "orbital make-up of the electronic states", "method": {"name": "r²SCAN+rVV10, with Löwdin's projections of the states", "program": "our DFT code", "known_error": "In our tests on 61 crystals, our DFT code and VASP agreed within 0.05 eV on a centre and 1 point on a share nine times in ten, but another choice of orbitals often changes a share by 10 to 60% of itself, and typically moves a centre by 0.1 eV, or by 0.3 for an early metal's d and 0.7 for a metal's p."}, "notes": ["Our DFT code projects the states on free atoms' orbitals, made orthogonal by Löwdin's method, and our own script averages over energy, so counts and shares are approximate.", "A shell's centre is the mean energy of the middle 80% of its filled states, over all its element's atoms, and its marks are the means around their 10% and 90% points. Its count includes its share of the bonds, so a formally empty shell has one too.", "Energies are from the valence-band top, and states are counted down to −12 eV. A shell may have gaps between its marks, so its centre is a mean and needn't be a level. Weight in a distant band can pull a mark far out, and the centre too.", "The shares of the highest filled and the lowest empty state are means over any states that are degenerate with them. Those within 0.3 eV can differ, since a flatter band nearby can outweigh that state.", "The rest of the states lies in shells that aren't named, such as most elements' outer s, or in no orbital, as between the atoms."], "caution": "Some of these results are doubtful; see the notes after them.", "structure": {"cell": {"a": 3.637, "b": 9.936, "c": 12.37, "alpha": 67.54, "beta": 83.63, "gamma": 84.48}, "sites": [["C", "2i", 0.0184, 0.2378, 0.2673], ["C", "2i", 0.0351, 0.6615, 0.3217], ["C", "2i", 0.0471, 0.025, 0.448], ["C", "2i", 0.1078, 0.7325, 0.1909], ["C", "2i", 0.1129, 0.3028, 0.1491], ["C", "2i", 0.1418, 0.092, 0.3265], ["C", "2i", 0.2762, 0.5383, 0.3192], ["C", "2i", 0.3582, 0.6037, 0.1944], ["C", "2i", 0.3534, 0.0165, 0.2631], ["C", "2i", 0.4365, 0.088, 0.1442], ["H", "2i", 0.0283, 0.4147, 0.0987], ["H", "2i", 0.1494, 0.702, 0.6864], ["H", "2i", 0.2712, 0.3842, 0.4787], ["H", "2i", 0.397, 0.9628, 0.9096], ["H", "2i", 0.3882, 0.2889, 0.0018], ["H", "2i", 0.4568, 0.9045, 0.3067], ["O", "2i", 0.006, 0.8453, 0.1131], ["O", "2i", 0.1554, 0.3013, 0.6031], ["O", "2i", 0.3968, 0.4142, 0.3945], ["O", "2i", 0.4434, 0.4303, 0.8813], ["N", "2i", 0.3168, 0.2277, 0.0914]], "relaxed_in": "r²SCAN+rVV10", "starting_structure": "a measured one from the Crystallography Open Database"}, "values": {"filled_shells": {"C 2p": {"electrons_per_atom": 2.4, "centre_eV": -5.88, "lower_mark_eV": -9.5, "upper_mark_eV": -2.1}, "H 1s": {"electrons_per_atom": 0.6, "centre_eV": -7.42, "lower_mark_eV": -10.8, "upper_mark_eV": -4.9}, "O 2p": {"electrons_per_atom": 4.7, "centre_eV": -4.53, "lower_mark_eV": -8.9, "upper_mark_eV": -0.9}, "N 2p": {"electrons_per_atom": 2.9, "centre_eV": -7.0, "lower_mark_eV": -10.3, "upper_mark_eV": -3.4}}, "shares_within_0.3_eV_of_the_valence_band_top_percent": {"O 2p": 69, "C 2p": 25, "H 1s": 1, "N 2p": 1, "the rest": 4}, "shares_within_0.3_eV_of_the_conduction_band_bottom_percent": {"C 2p": 77, "N 2p": 20, "O 2p": 1, "the rest": 2}, "shares_of_the_highest_filled_state_percent": {"O 2p": 70, "C 2p": 25, "N 2p": 1, "the rest": 4}, "shares_of_the_lowest_empty_state_percent": {"C 2p": 75, "N 2p": 22, "the rest": 3}}, "ground_state": {"method": "r²SCAN+rVV10", "program": "our DFT code", "energy_above_hull_meV_per_atom": 343, "magnetic_order": "none"}, "notes_on_the_results": {"notes": ["What a shell has below the lowest energy that is counted, as in the 2s bands of N, O and F, is left out, so its count can be short. That limit may run through a band here, so the marks and centres of H 1s and N 2p may depend on it.", "The remaining notes are on the crystal's structure and ground state.", "Its volume ends 6% smaller than in the measured structure from which it began. The calculation leaves out thermal and zero-point expansion.", "In our tests on crystals of molecules, so narrow a gap in r²SCAN+rVV10 was typically 25 to 40% narrower than HSE06's, which may itself be too narrow."]}, "run_times": {"this_property": ["Our DFT code, r²SCAN+rVV10 single point with density of states (42 atoms, 63 k-points, 450-point k-mesh for the density of states): 96 s on 16 vCPUs (AMD EPYC)."]}}